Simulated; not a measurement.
{"material": "amorphous As₆Se₉₄", "family": "selector and phase-change alloys", "design": {"base": "Se", "second": "As", "second_percent": 6, "third": null, "third_percent": 0, "fourth": null, "fourth_percent": 0}, "nominal_atomic_percent": {"As": 6.0, "Se": 94.0}, "method": "One cell of this glass, which learned potentials quenched from the melt and DFT then relaxed. One cell's values scatter about the glass's. The melts were cooled under a load, which was chosen to bring six trial glasses near their measured densities. So fast a quench leaves more disorder than a real glass has, and the composition may really crystallise or unmix. VASP then calculated the cells in r²SCAN+rVV10 at one k-point, without spin. A learned potential proposes how the ions follow a strain or a field, and directions in which it slides are pinned. That can leave one cell's modulus a fifth too high. The moduli are Voigt's averages, an upper bound. Neighbours are counted within 0.4 Å of the sum of their covalent radii but not across four-membered rings, and their means are over the atoms. The mean bond length averages each kind of bond's median. The formation energy is from the elements' crystals and molecules, with no correction. The electrons' responses are plain r²SCAN's. The spectrum is of independent electrons on a finer mesh, with the empty bands raised by HSE06's shift. Tauc's line is fitted where α is 100,000 to 400,000 per cm. The index is at 1550 nm, from that spectrum alone. The index leaves out the defects' absorption, below the Tauc gap or under 0.25 eV in r²SCAN. A nearly gapless cell's index can be a fifth from the others'.", "check_against_measurements": {"summary": "Against measurements on chalcogenide films and glasses, this method's mean error, and its root-mean-square error in a change, were: density 3% low and 4% (32 cases, and 1 with no value); Young's modulus 14% low and 20% (32 cases); index 7% high and 11% (18 cases); dielectric constant κ 4% high and 24% (8 cases, and 2 with no value); Tauc gap 22% low and 29% (27 cases). Over amorphous materials of all sorts, they were 1% high and 2% for 50 bond lengths, and 1% high and 13% for 53 coordination numbers. Between like materials the Tauc gap did no better than predicting no change. There were too few cases to judge dielectric constant κ. No formation energy or thermal conductivity was compared.", "properties": {"density": {"bar": "met", "least_change_taken_as_resolved": "10%"}, "Young's modulus": {"bar": "missed, with an error in a change of 20%, against a bar of 13% and 44% for predicting no change", "least_change_taken_as_resolved": "22%"}, "refractive index": {"bar": "missed, with an error in a change of 11%, against a bar of 3.5% and 22% for predicting no change", "least_change_taken_as_resolved": "13%"}, "mean bond length": {"bar": "missed, with an error in a change of 2.7% among films, against a bar of 2% and 22% for predicting no change", "least_change_taken_as_resolved": "4%"}, "mean coordination number": {"bar": "missed, with an error in a change of 13% (15% among films), against a bar of 10% and 69% for predicting no change", "least_change_taken_as_resolved": "17%"}}, "failed": {"Tauc gap, between like materials": "an error in a change of 29%, against a bar of 9% and 24% for predicting no change"}}, "atoms_in_the_cell": {"As": 6, "Se": 94}, "density_g_per_cm3": 4.278, "youngs_modulus_gpa": 13.051, "mean_coordination": 2.06, "mean_bond_length_angstrom": 2.368, "formation_energy_ev_per_atom": 0.073, "static_dielectric_constant": 8.752, "refractive_index": 2.715, "tauc_gap_ev": 1.435, "bulk_modulus_gpa": 11.056, "shear_modulus_gpa": 5.007, "electronic_dielectric_constant": 7.297, "hse06_gap_between_levels_at_gamma_ev": 1.485, "failures": [], "structure_from_the_learned_potential": {"cubic_cell_side_angstrom": 14.54, "positions_angstrom": {"As": [[4.507, 13.439, 7.52], [2.139, 2.907, 13.645], [13.364, 13.391, 10.603], [4.474, 7.907, 4.06], [1.967, 0.364, 11.446], [12.733, 7.235, 14.054]], "Se": [[8.322, 2.053, 11.523], [5.824, 8.662, 11.212], [9.766, 13.45, 9.565], [13.229, 11.252, 11.747], [2.624, 8.866, 9.104], [9.308, 8.912, 13.25], [9.899, 9.56, 5.63], [14.3, 13.822, 3.838], [2.82, 4.015, 7.389], [6.233, 6.269, 3.605], [8.483, 2.792, 13.766], [9.151, 3.522, 4.251], [11.414, 7.348, 2.941], [9.453, 10.722, 11.756], [2.609, 3.664, 1.336], [11.238, 14.481, 11.118], [6.333, 0.816, 11.378], [4.412, 3.501, 13.115], [6.08, 13.73, 5.709], [7.301, 3.727, 8.693], [7.338, 5.83, 12.802], [11.553, 0.297, 6.51], [11.077, 5.329, 1.786], [5.743, 2.189, 1.882], [1.923, 13.499, 9.605], [14.274, 14.5, 12.492], [0.546, 12.525, 1.986], [2.621, 6.714, 3.076], [10.663, 7.623, 8.467], [6.897, 7.163, 0.102], [1.274, 9.157, 0.682], [8.882, 4.579, 2.185], [5.616, 6.312, 11.242], [2.598, 1.863, 8.129], [14.352, 6.33, 5.166], [11.419, 10.361, 4.061], [2.492, 10.16, 11.017], [7.822, 12.343, 12.327], [1.259, 6.935, 9.371], [13.889, 2.225, 1.477], [0.62, 1.366, 3.456], [10.287, 0.011, 4.437], [9.222, 2.594, 7.946], [4.058, 7.271, 6.357], [10.152, 1.539, 0.256], [12.48, 6.927, 11.674], [7.388, 9.588, 2.618], [2.437, 12.957, 6.319], [0.101, 8.531, 13.313], [11.323, 9.851, 8.887], [13.12, 11.327, 5.398], [2.906, 5.27, 9.446], [0.19, 3.82, 11.029], [5.093, 11.106, 7.734], [12.354, 3.595, 13.944], [12.082, 6.755, 5.152], [12.552, 2.985, 11.777], [6.57, 11.226, 1.15], [13.87, 3.044, 6.842], [13.156, 11.416, 1.337], [6.0, 11.745, 10.967], [2.991, 7.519, 0.903], [8.398, 11.355, 5.742], [10.686, 5.487, 11.353], [12.605, 4.338, 8.401], [4.493, 2.024, 3.892], [4.017, 9.186, 12.597], [8.961, 14.439, 1.555], [7.108, 11.448, 8.838], [11.968, 12.952, 14.472], [0.833, 8.482, 4.933], [5.634, 0.146, 0.808], [3.265, 13.346, 12.825], [3.011, 11.292, 4.821], [10.629, 4.338, 7.177], [9.219, 6.949, 10.148], [6.637, 4.585, 6.584], [6.0, 1.52, 5.604], [4.234, 11.09, 1.428], [3.276, 0.016, 0.289], [5.581, 5.667, 1.452], [0.395, 4.244, 1.92], [0.188, 1.275, 8.043], [13.49, 9.969, 9.828], [1.03, 4.941, 12.845], [3.612, 12.721, 2.96], [11.139, 12.907, 7.725], [4.747, 2.503, 11.02], [9.752, 12.482, 0.452], [6.346, 6.893, 6.88], [6.561, 10.292, 4.675], [14.214, 9.649, 6.603], [11.136, 9.028, 0.182], [10.992, 2.101, 3.786]]}}, "structure_relaxed_by_dft": {"cubic_cell_side_angstrom": 14.511, "positions_angstrom": {"As": [[4.744, 13.459, 7.376], [2.057, 2.849, 13.547], [13.047, 13.402, 10.453], [4.439, 7.96, 3.979], [2.051, 0.343, 11.167], [12.782, 7.373, 14.058]], "Se": [[8.298, 2.155, 11.451], [5.772, 8.68, 11.202], [9.464, 13.382, 9.529], [13.143, 11.362, 11.775], [2.61, 8.973, 9.143], [9.317, 8.858, 13.268], [10.05, 9.216, 5.593], [14.219, 13.899, 4.154], [2.594, 4.101, 7.227], [6.198, 6.255, 3.672], [8.449, 2.829, 13.712], [9.005, 3.762, 4.245], [11.733, 7.054, 2.909], [9.373, 10.694, 11.805], [2.616, 3.552, 1.272], [10.933, 14.399, 11.122], [6.434, 0.726, 11.282], [4.315, 3.373, 12.866], [6.312, 13.606, 5.55], [7.073, 3.76, 8.667], [7.205, 5.751, 12.766], [11.36, 0.258, 6.526], [11.256, 5.062, 1.734], [5.821, 2.126, 1.622], [1.861, 13.411, 9.424], [14.048, 0.247, 12.206], [0.535, 12.772, 2.182], [2.597, 6.728, 3.025], [10.554, 7.627, 8.595], [7.002, 7.052, 0.159], [1.378, 9.238, 0.634], [8.967, 4.741, 2.104], [5.403, 6.34, 11.337], [2.46, 1.954, 7.988], [0.029, 6.353, 5.478], [11.507, 10.166, 4.041], [2.471, 10.21, 11.082], [7.756, 12.327, 12.419], [1.315, 6.986, 9.464], [13.819, 2.307, 2.067], [0.585, 1.506, 3.942], [10.121, 0.061, 4.427], [9.001, 2.648, 7.902], [4.023, 7.448, 6.323], [10.056, 1.466, 0.206], [12.416, 7.008, 11.719], [7.484, 9.465, 2.581], [2.645, 13.03, 6.194], [0.135, 8.697, 13.249], [11.166, 9.834, 9.112], [13.026, 11.314, 5.436], [2.983, 5.35, 9.255], [0.565, 3.771, 10.807], [5.162, 11.096, 7.692], [12.462, 3.419, 13.51], [12.238, 6.461, 5.138], [12.947, 2.492, 11.554], [6.773, 11.201, 1.176], [13.624, 3.104, 6.909], [13.226, 11.599, 1.392], [6.022, 11.738, 10.93], [2.977, 7.471, 0.824], [8.533, 10.992, 5.841], [10.64, 5.476, 11.543], [12.415, 4.384, 8.55], [4.746, 1.968, 3.731], [4.041, 9.275, 12.655], [8.822, 14.426, 1.51], [7.183, 11.291, 8.841], [11.912, 13.017, 14.492], [0.857, 8.527, 5.04], [5.571, 0.073, 0.563], [2.928, 13.265, 12.794], [3.167, 11.228, 4.826], [10.457, 4.404, 7.272], [9.163, 6.866, 10.32], [6.301, 4.611, 6.597], [6.408, 1.411, 5.291], [4.397, 11.11, 1.256], [3.177, 0.069, 0.209], [5.659, 5.558, 1.535], [0.465, 4.302, 1.911], [0.045, 1.322, 8.043], [13.418, 9.983, 9.908], [0.978, 4.911, 12.74], [3.765, 12.586, 2.917], [10.901, 12.828, 7.737], [4.669, 2.213, 10.843], [9.715, 12.442, 0.508], [6.26, 6.953, 6.894], [6.647, 10.115, 4.664], [14.241, 9.771, 6.702], [11.092, 9.06, 0.276], [10.778, 2.196, 3.861]]}}, "run_times": ["melt and quench on a learned NEP in LAMMPS, and an anneal on PET-MAD-S 1.6, 6 runs (100 atoms): 1,048 to 1,594 s each on 4 vCPUs (AMD EPYC).", "r²SCAN+rVV10 relaxation in VASP, 6 runs (100 atoms): 586 to 2,111 s each on 16 vCPUs (AMD EPYC, Intel Xeon).", "r²SCAN response to a field in VASP, 4 runs (100 atoms): 2,051 to 4,631 s each on 16 vCPUs (AMD EPYC).", "r²SCAN+rVV10 force constants in VASP, 4 runs (100 atoms): 501 to 1,090 s each on 16 vCPUs (AMD EPYC, Intel Xeon).", "r²SCAN+rVV10 elastic constants in VASP, 6 runs (100 atoms): 676 to 1,736 s each on 16 vCPUs (AMD EPYC, Intel Xeon).", "HSE06 levels in VASP, 4 runs (100 atoms): 223 to 815 s each on 16 vCPUs (AMD EPYC).", "r²SCAN optical spectrum in VASP, 4 runs (100 atoms): 659 to 745 s each on 16 vCPUs (AMD EPYC)."]}